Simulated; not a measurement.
{"step": "SiH3I* → SiH2I* + H*", "face": "ZrSi₂(021)", "about": "Part of a network of reactions for the thermal atomic layer deposition of ZrSi2 on itself. The slab was cut from the crystal at rev-vdW-DF2's lattice (a = 3.698, b = 14.789, c = 3.674 Å), and is 8.9 Å thick, with its lowest 56% of atoms held and Si outermost. In rev-vdW-DF2 it had the lowest surface energy, by only 2.8%, of 36 endings of 9 low-index faces that aren't polar, each in its smallest cell, at chemical potentials midway between those of the film's equilibria with its two neighbouring solids. In rev-vdW-DF2's tests of this slab with Cl, CO and an adatom, a finer k-mesh than the energies' moved an energy of adsorption by up to 0.02 eV (1.3%), a wider cell (where the site was the same) by 0.03 eV (2.3%), and more held layers by 0.10 eV (7.1%), where the percentages are of those energies' mean size. By rev-vdW-DF2's static energies this ending would take up more Si even at the film's Si-poor limit, so a lone fragment here binds to a face that would probably be partly covered.", "method": "Plane-wave PAW DFT in our DFT code. rev-vdW-DF2 made the structures and vibrations, from starts that learned potentials proposed, and r²SCAN+rVV10, optB88-vdW and RPBE are single points on those structures. optB88-vdW is close kin to rev-vdW-DF2, so their agreement shows little, and RPBE has no dispersion, so it binds large fragments too weakly. A star marks what is adsorbed. Each fragment is alone in its cell on a clean face, where a film that grows is crowded and rough. Energies are electronic, with no zero-point energy unless they say so. The slab is Zr18Si36, with its lowest 30 atoms held, in a cell of 0.92 nm² by 25 Å, with a dipole correction. Its k-mesh is 2×2 shifted for structures and 3×3 for energies, which are extrapolated from a Gaussian smearing of 0.2 eV. Each energy had a search for lower electronic states. rev-vdW-DF2's also tested for a magnet, and the other methods have spin only where it found one. Wavenumbers are with the slab held still, so by the reduced mass the stretch of a bond to one of its atoms is too low, by up to about half where that atom is much the lighter. Reactants and products are each at their lowest found, and apart, from runs that aren't among those timed here. For a metal complex that any cycle doses, a whole silane, H2, O2, O3 and N2O, that is only among the forms in which it lands from the gas. Free molecules and solids were relaxed in rev-vdW-DF2 too, in cells and meshes of their own, and each method has one cutoff for them and the slab. Atoms count as bonded within 1.22 times the sum of their covalent radii plus 0.1 Å, and hollows of different stacking aren't told apart.", "search": "The learned potential PET-MAD began 36 scans and 80 guesses with the bonds half made, and refined the lowest, which it also tried at 24 other places. Another learned potential climbed from 32 copies of the lowest tops. DFT tried 2 of the lowest paths, and a lower one may exist. Moves between sites and conformers are taken to be faster than the step. One calculator jumped between all these structures, which is the likely cause of any warning on its trajectory's energy.", "known_errors": ["Against 15 barriers of small molecules on Ru, Rh, Ir and NiAl, derived from measurements (three are those of functionals that match molecular beams, one of them RPBE), the mean absolute error was 0.41 eV (46% of the mean size) in rev-vdW-DF2, 0.50 (55%) in r²SCAN+rVV10, 0.35 (39%) in optB88-vdW and 0.16 (18%) in RPBE. On average rev-vdW-DF2 put the 7 from the gas 0.56 eV (77%) too low, the 5 splittings on the surface 0.29 eV (31%) too low and the 3 recombinations 0.28 eV (22%) too high. In rev-vdW-DF2, 29 differences between them of over 0.2 eV (0.87 on average) were 58% off, and 86% had the right sign. So rev-vdW-DF2 missed our pass mark (0.2 eV and 25%, with differences under 50% off and 85% right in sign). RPBE met it. Trends between faces are barely tested. No measured case had a halogen, a precursor or a large ligand, or was on Mo or a silicide.", "A random 162 steps were searched again on PET-MAD alone, about three times as hard and from another seed. In rev-vdW-DF2 its top was over 0.1 eV lower (about 14% of a typical barrier) in 24, and that much higher in 11. Only 10 of the lower ones were converged saddles that lead to the products, and those were at most 0.5 eV lower.", "As a test of the program alone, VASP made r²SCAN+rVV10 single points on the same structures for 1099 steps of smaller fragments without spin. Its barriers differed from our DFT code's by a mean 0.004 eV (0.6% of their mean size), and by at most 0.03."], "outcome": "The top is a saddle that was converged on DFT's forces, with a negative curvature along its mode. DFT relaxations from its two sides gave the structures before and after it. Those could stop at 0.05 eV/Å, so either may be a shelf and no true minimum.", "top_above_the_reactants_eV": {"r²SCAN+rVV10": 0.26, "optB88-vdW": 0.29, "RPBE": 0.39}, "top_above_the_free_molecule_eV": {"r²SCAN+rVV10": -0.31, "optB88-vdW": -0.31, "RPBE": 0.47, "signs": "differ, but only by RPBE's"}, "reaction_energy_eV": {"rev-vdW-DF2": -1.26, "r²SCAN+rVV10": -1.45, "optB88-vdW": -1.2, "RPBE": -1.12, "range": "0.33 eV, 26% of their mean size (0.25 eV without RPBE)", "signs": "agree"}, "rates": {"about": "By transition-state theory, at kT/h over the highest in free energy of the top and the two sides, with no tunnelling, diffusion or count of equivalent paths. Where two fragments meet, a constant is per site, and is to be multiplied by both coverages. The adsorbate's atoms vibrate harmonically on a rigid slab, with imaginary modes and those under 50 cm⁻¹ raised to that, which understates the entropy of what is loosely bound.", "°C": [200, 300, 400], "forward": {"rev-vdW-DF2_zero_point_change_to_the_top_eV": -0.09, "rev-vdW-DF2_prefactor_over_the_top_at_300_°C_per_s": "5.8e+12", "log10_rate_constant_per_s": {"rev-vdW-DF2": [11.3, 11.6, 11.8], "r²SCAN+rVV10": [10.9, 11.3, 11.5], "optB88-vdW": [10.6, 11.0, 11.3], "RPBE": [9.5, 10.1, 10.6], "range": [1.8, 1.5, 1.2], "range_without_RPBE": [0.7, 0.6, 0.5]}}, "backward": {"rev-vdW-DF2_zero_point_change_to_the_top_eV": -0.06, "rev-vdW-DF2_prefactor_over_the_top_at_300_°C_per_s": "2.1e+13", "log10_rate_constant_per_s": {"rev-vdW-DF2": [-1.8, 0.9, 2.8], "r²SCAN+rVV10": [-4.2, -1.1, 1.1], "optB88-vdW": [-1.9, 0.8, 2.7], "RPBE": [-2.1, 0.6, 2.6], "range": [2.4, 2.0, 1.7], "range_without_RPBE": [2.4, 2.0, 1.7]}}, "from_the_gas": {"about": "Of an ideal gas that is trapped at every collision, and then either leaves or takes this step, on 15 sites a nm².", "collisions_per_site_and_s_at_10_Pa": [6400.0, 5800.0, 5400.0], "log10_chance_per_collision": {"rev-vdW-DF2": [-0.1, -0.3, -0.5], "r²SCAN+rVV10": [-0.3, -0.6, -0.8], "optB88-vdW": [-0.3, -0.6, -0.8], "RPBE": [-8.3, -7.3, -6.6], "range": [8.2, 7.0, 6.1], "range_without_RPBE": [0.2, 0.3, 0.3]}}}, "in_rev-vdW-DF2": {"apart": {"SiH3I*": "Si to 1 Zr; H to 1 Zr", "H*": "H to 1 Si and 1 Zr", "SiH2I*": "Si to 1 Si and 1 Zr; H to 1 Zr"}, "along_the_path": {"before": {"eV_against_the_top_on_the_structures_mesh": -0.13, "parting_Si1–H2_Å": 1.53, "bonded": "Si to 1 Zr; H to 1 Zr"}, "top": {"eV_against_the_top_on_the_structures_mesh": 0.0, "parting_Si1–H2_Å": 1.81, "bonded": "Si to 1 Zr; H to 1 Zr"}, "after": {"eV_against_the_top_on_the_structures_mesh": -0.8, "parting_Si1–H2_Å": 3.47, "bonded": "Si to 1 Si; H to 1 Si and 2 Zr; I to 1 Zr"}}, "at_the_top": {"bonds_to_the_slab_Å": {"Si1–Zr(s)": [2.82], "H2–Zr(s)": [1.98]}, "own_bonds_Å": {"Si1–H2": 1.81, "Si1–H3": 1.5, "Si1–H4": 1.5, "Si1–I5": 2.57}, "bader_charge_e": -0.45, "bader_charges_e": {"Si1": 1.71, "H2": -0.43, "H3": -0.63, "H4": -0.63, "I5": -0.47}, "work_function_eV": {"clean": 4.95, "with_it": 5.06}, "d_band_centre_of_the_bonded_atoms_when_clean_eV": 1.31, "largest_move_of_a_slab_atom_Å": 0.13, "wavenumbers_cm-1": "321i 16 22 47 110 238 298 498 539 620 685 902 1396 2068 2083", "structure_Å": "Si1 0.00 0.00 1.59; H2 -0.17 1.56 0.69; H3 -0.85 0.63 2.67; H4 -0.16 -1.48 1.76; I5 2.35 0.41 2.54; Zr(s) -0.31 0.73 -1.11"}}, "notes": ["SiH3I* is taken as it lands from the gas, with no full bond from its Si to the slab. A form with one may be much lower, and may be the one in which it lands on another face."], "doubts": ["Some of these results are doubtful; see the notes after them."], "notes_on_the_results": {"doubts": ["SiH2I* has a pose 0.24 eV lower in rev-vdW-DF2 that counts as broken, though its Si–I distance is only 3.39 Å, so its energy depends on where a bond is taken to end."]}, "run_times": ["a search for a fragment's poses with the learned potential PET-MAD (59 atoms): 211 s on 16 vCPUs (Intel Xeon).", "a search for a step's saddles with the learned potential PET-MAD (59 atoms): 2,074 s on 16 vCPUs (AMD EPYC).", "rev-vdW-DF2 search for a saddle and its ends in our DFT code, with the learned potential PET-MAD choosing the steps, 2 runs (59 atoms): 504 to 517 s each on 16 vCPUs (AMD EPYC, Intel Xeon).", "rev-vdW-DF2 relaxation of a slab in our DFT code (54 atoms): 18 s on 16 vCPUs (AMD EPYC).", "rev-vdW-DF2 single point on a slab in our DFT code, with a search for lower electronic states, 3 runs (54 to 59 atoms): 11 to 318 s each on 16 vCPUs (AMD EPYC, Intel Xeon).", "r²SCAN+rVV10 single point on a slab in our DFT code, with a search for lower electronic states, 2 runs (54 to 59 atoms): 105 to 110 s each on 16 vCPUs (Intel Xeon).", "optB88-vdW single point on a slab in our DFT code, with a search for lower electronic states, 2 runs (54 to 59 atoms): 30 to 50 s each on 16 vCPUs (Intel Xeon).", "RPBE single point on a slab in our DFT code, with a search for lower electronic states, 2 runs (54 to 59 atoms): 16 to 34 s each on 16 vCPUs (AMD EPYC, Intel Xeon).", "searches for saddles and their ends with a learned potential, and not DFT (59 atoms): 25 s on one shared H100.", "rev-vdW-DF2 force constants of an adsorbate by finite differences in our DFT code (59 atoms): 365 s on 16 vCPUs (Intel Xeon)."]}